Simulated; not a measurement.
{"formula": "GdAs", "space_group": "Fm-3m", "property": "a lanthanide's 4f levels, the gap with them, and whether a valence holds", "method": {"name": "r²SCAN+U on the 4f shell, starting from the crystal as relaxed in r²SCAN+rVV10", "program": "our DFT code", "settings": {"U": 5, "valence": 3}, "run_in": "r²SCAN+U, with Gd³⁺ and U = 5 eV", "in_general": "The crystal is recalculated, unmoved, with U on the 4f electrons, their spins usually parallel, without spin–orbit coupling or multiplets. Gaps are mostly too narrow: at U = 5 eV, EuO gets 0.3 eV in its measured cell, against 0.9 measured (Steeneken, arXiv:1203.6771), and less if relaxed without U. Trivalent ions' 4f levels lie 1.5 to 2.5 eV too low against anions' states, which widens Ce³⁺'s gaps. Our DFT code or VASP gives the states and their weights on the 4f shell, and our own scripts steer the shell to its valence and read the levels from those weights.", "caveats": ["The U of 5 eV was chosen here among published values, partly by the measured gaps of the lanthanides' sesquioxides, which may have included this crystal."]}, "values": {"band_gap_with_the_4f_electrons_by_r²SCAN+U_in_eV": 0, "position_of_the_highest_filled_4f_level_by_r²SCAN+U_in_eV": -7.7, "position_of_the_lowest_empty_4f_level_by_r²SCAN+U_in_eV": 4.1, "whether_the_4f_shell_keeps_its_valence_in_r²SCAN+U": true}, "structure": {"cell": {"a": 5.862}, "sites": [["Gd", "4a", 0, 0, 0], ["As", "4b", 0.5, 0.5, 0.5]], "relaxed_in": "r²SCAN+rVV10", "starting_structure": "a measured one from the Crystallography Open Database"}, "notes_on_the_results": {"notes": ["4f levels: our DFT code calculated the crystal again in r²SCAN+U, with U − J = 5 eV on Gd's 4f electrons, which are in the valence, without spin–orbit coupling and without moving an atom. It started Gd as Gd³⁺, 4f⁷, with all 4f spins parallel.", "The shell keeps that count. Its empty orbitals take 0.02 electrons more, by mixing with the neighbours' states.", "The highest filled 4f level is centred 7.7 eV below the Fermi level, and the lowest empty one 4.1 eV above the Fermi level.", "Band gap with the 4f electrons: none.", "The spin moment on Gd is 7.05 μB, and the net spin moment 7.02 μB per formula unit."]}, "run_times": {"this_calculation": ["Our DFT code, r²SCAN+U ground state (2 atoms, 7×7×7 k-mesh, spin-polarised): 2 s on 16 vCPUs (AMD EPYC)."]}}